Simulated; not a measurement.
{"formula": "LaScNi2Sn2", "space_group": "P-3m1", "property": "electric field gradients and quadrupole couplings", "method": {"name": "r²SCAN", "program": "our DFT code", "known_error": "In our tests on 74 crystals, 83 quadrupole couplings of various elements lay typically 10% from the measured ones, and within 25% four times in five, though small ones can be far off."}, "notes": ["The gradients are for atoms at rest. Vzz is the tensor's principal value of largest size. A coupling is the size of eQVzz/h, for the isotope's tabulated quadrupole moment Q (Stone, IAEA, INDC(NDS)-0833, 2021).", "Spin–orbit coupling is left out, which can move the gradients at and beside Sn. In our tests it moved some heavy elements' by next to nothing, and Bi's in Bi₂Se₃ by over half.", "The gradient at Ni is less sure than the known error says. In our repeats of gradients over 0.3 × 10²¹ V/m² that passed our other checks, our DFT code's and VASP's sizes differed by over a quarter at 17 of 48 sites of Ni and 12 of 44 of Ir, against 4% of all others."], "caution": "Some of these results are doubtful; see the notes after them.", "structure": {"cell": {"a": 4.443, "c": 7.35}, "sites": [["La", "1a", 0, 0, 0], ["Sc", "1b", 0, 0, 0.5], ["Ni", "2d", "1/3", "2/3", 0.3324], ["Sn", "2d", "1/3", "2/3", 0.7101]], "relaxed_in": "r²SCAN", "starting_structure": "a guess, made by putting other elements into another crystal's structure, and relaxing or resizing it with learned potentials"}, "values": {"sites": {"La": {"Vzz_1e21_V_per_m2": -4.86, "asymmetry": 0.0, "isotope": "139La", "quadrupole_coupling_size_MHz": 24.2, "highest_NQR_line_MHz": 5.19}, "Sc": {"Vzz_1e21_V_per_m2": 1.5, "asymmetry": 0.0, "Vzz_axis": "along c", "isotope": "45Sc", "quadrupole_coupling_size_MHz": 7.96, "highest_NQR_line_MHz": 1.7}, "Ni": {"Vzz_1e21_V_per_m2": 2.57, "asymmetry": 0.0, "isotope": "61Ni", "quadrupole_coupling_size_MHz": 10.1, "highest_NQR_line_MHz": 5.03}, "Sn": {"Vzz_1e21_V_per_m2": 10.2, "asymmetry": 0.0}}}, "ground_state": {"method": "r²SCAN", "program": "our DFT code", "energy_above_hull_meV_per_atom": 0, "magnetic_order": "none"}, "notes_on_the_results": {"notes": ["At La, Ni and Sn, a coarser mesh of k-points may change the gradient by up to a quarter, or by 0.04 × 10²¹ V/m² where it is small."]}, "run_times": {"this_property": ["Our DFT code, r²SCAN single point with electric field gradients (6 atoms, 3,600 k-points): 18 s on 16 vCPUs (AMD EPYC).", "Our DFT code, r²SCAN single point with electric field gradients (6 atoms, 1,764 k-points): 27 s on 4 vCPUs (AMD EPYC).", "Together these used 6.6 vCPU-minutes."]}}